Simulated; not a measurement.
{"film": "amorphous InGaZnO₄", "defect": "a doubly ionised oxygen vacancy", "series": "Oxygen vacancies in whole cells of amorphous In–Ga–Zn oxides, from film to film", "method": "Plane-wave PAW DFT in our DFT code, at the one k-point (¼, ¼, ¼) and at the film's own fixed lattice. r²SCAN found the structures, with the middle of a smooth cutoff at 330 eV in the searches and then at 540 eV. HSE06, DD-PBE0 and HISS are single points at those structures, at 510 eV. DD-PBE0 has 1/ε∞ = 0.276 of exact exchange, by the film's calculated ε∞, and HISS is a double range-separated hybrid. An even number of electrons was relaxed without spin, and then tested for a lower magnetic state in r²SCAN, but not in the hybrids. \"HSE06, relaxed\" has each structure converged again in HSE06. The search alone was at the k-point (½, ½, ½). A site is named by the metals about its O in the perfect film. A vacancy's site is the O's place that is left over when all O are matched to those by the least movement. The vacancy was relaxed at every O, and again with each near O halfway into it. Further starts came from a learned potential, which relaxed nine hard shakes at every O, and annealed the 16 lowest sites for 16 ps at up to 900 K. The neutral vacancy was relaxed at every O and about the lowest ionised forms, with metals drawn together, but had no anneal of its own, which may raise the level. A neutral form counts only if it keeps its electrons, though one that gives them to the conduction band may lie lower. A minimum or a hop wasn't kept if its atoms that move over 0.5 Å (16 or more, for a neutral form) form a chain across the cell, and so join their own images. A glass can relax for good when it's disturbed. So at low or limiting minima the defect was undone and the film relaxed, and any gain of over 0.05 eV was added back there, and at each minimum that is nearer to that film than to the first. That test can miss a gain, so a low site may still owe some of its depth to one. It can also find a gain that a form hadn't taken, which puts that form too high. A vacancy's O was put back in its own place and in other holes, 24 of them for the lowest sites. A minimum's chain across the cell was counted from the first film. But once the search had ended, up to two refused minima of charge +2 were tested further, if they lay over 0.05 eV under the lowest and had no chain as counted from a film that had relaxed for good. Each was kept if it stayed that low after more tests for a gain, and also after allowing for its change against plain vacancies in a cell four times as large. A gain that those tests found was also added back at any kept minimum that is nearer to its film than to every earlier one. The table's energies are r²SCAN single points at 540 eV on the search's structures. An O's lowest minimum may also be one that the search for hops came upon, and the low sites were searched hardest. The cell's lowest were relaxed again at 540 eV. A linear fit of ours, of the hybrids' energies to interatomic distances, then picked any further minima of charge +2 that a hybrid might put under the lowest, and up to three of those were converged too. One was passed over if it lay in another relaxed film, or if its own or a neighbour's undoing showed a gain in r²SCAN, or by that fit one of over half its depth in a hybrid. No value is the fit's. A formation energy has the Fermi level at the same method's conduction edge, with the atoms at rest, counts O from ½O₂ and H from ½H₂, and has Kumagai and Oba's correction for a charge's images, as the mean over the cell's converged structures at that charge. The level is the Fermi level at which the lowest forms that were found at the two charges tie, wherever they lie in the cell. It's counted from that edge, so one in the gap is negative. Lengths, charges and harmonic wavenumbers are r²SCAN's. In, Ga and Zn count as bonded to O within 2.65, 2.35 and 2.5 Å, and to H within 2.45, 2.2 and 2.25. A bond to O is broken or made if it passes that by 0.15 Å on both sides.", "film's_making": "The film is modelled by 8 cubic, periodic and stoichiometric cells of 168 atoms, with no surface and no hydrogen of their own. A learned potential cooled each from a melt, at 10 K/ps from 1,900 to 700 K, at no pressure. r²SCAN relaxed the cells to zero pressure, though a cube keeps a shear stress of about 1 GPa, and aged them: it put a vacancy (neutral, and +2) or a proton at each O, or a hydride beside each metal atom, relaxed, undid that and relaxed again, and kept any form that was over 0.04 eV lower with no O–O or metal–metal bond. A wider search can still find lower ones. A sputtered or ALD film isn't made so, and its structure may differ.", "known_errors": "In six cells of different compositions, r²SCAN's search for the ionised vacancy went on with more starts at every O, about 65% more hops and a longer anneal at 1,000 K, which lowered the lowest site in two, by 0.05 and 0.15 eV (2 and 10% of the long-range barrier). None of those cells was of lowered density. A minimum that is nearer to several relaxed films than to the first takes the greatest of their gains, which may be too much. At the search's own sites every method takes r²SCAN's gain, which the lowest has in about a third of the cells. Some of a site's depth in a hybrid may be a gain of the film's that r²SCAN lacks. The remaining tests were of defects at single sites in such films. Forms in five compositions were relaxed again in cells eight times as large, in r²SCAN at the lower cutoff and with no new search. Some bare vacancies then gave their electrons to the band, and fell by 0.4 to 1.5 eV (30% of r²SCAN's gap or more), so the small cell can hold forms that a film wouldn't. They were all three neutral ones whose filled level lay within 0.3 eV of the conduction edge, three of 13 from there to 0.7, and seven of nine at +1 within 0.6, but none of 13 deeper forms. With electrons kept at the defect, 39 levels moved by 0.05 eV (root mean square; 4% of that gap), and 81 formation energies by 0.06, but 20 others, in which more than five atoms move over 0.5 Å, by 0.18 (15%). At the same structures, 16 r²SCAN levels differed in VASP by 0.04 eV, and 40 formation energies by 0.07 (root mean squares; 3 and 5% of the gap). From each method's conduction edge, 29 levels lay on average 0.57 eV higher in r²SCAN than in the RPA with G₀W₀'s edge, and 0.40 higher in HSE06 (19 and 14% of G₀W₀'s gap). DD-PBE0's and HISS's differed from the RPA's by 2 and 5% of it (root mean squares), though their gaps are 17% wider.", "lab_check": "We found no measured thermodynamic level or formation energy of this defect in an amorphous film, so those and their trends with composition are unchecked. In crystalline ZnO, each method makes the vacancy deep, with no stable +1 charge, as is observed. Its filled level's depth there was 32% (1.0 eV) less than its absorption peak's energy in HSE06, which misses our bar of 0.8 eV, and 9 to 11% less in DD-PBE0 and HISS. With no bar set, 53 neutral vacancies' filled levels in amorphous InGaZnO₄ were compared with the mean optical depths of states in two sorts of transistor, which were put down to vacancies only by comparison with DFT. On average HSE06's were 17 and 31% too shallow, DD-PBE0's 36 and 13% too deep, and HISS's within 15%. HSE06's gap of amorphous InGaZnO₄ is 21% under measured ones, and DD-PBE0's and HISS's are 8 to 9% over.", "cell": {"name": "cell 5", "atoms": "In24 Ga24 Zn24 O96", "side_Å": 12.84, "film's_density_g/cm³": 5.84, "defects_per_cm³": "5e+20"}, "table_in_r²SCAN": {"columns": "the O that was taken out and its metals; after a plain relaxation, the O whose place is vacant, the furthest move of an atom in Å and the energy; and the energy of the lowest minimum that was found with the first O's place vacant. Energies are in eV, over the table's lowest.", "rows": ["72 GaZn3 120 1.6 0.94 1.25", "73 InZn2 73 0.5 1.52 1.52", "74 InZn3 74 1.3 0.48 0.48", "75 Ga2Zn 75 1.4 1.01 0.57", "76 InGa2 76 1.3 2.31 2.31", "77 GaZn3 77 1.4 1.69 1.60", "78 GaZn2 78 0.7 2.20 1.17", "79 InGaZn 79 0.8 2.12 2.12", "80 InZn3 153 2.6 0.62 1.05", "81 InZn3 81 1.8 1.32 1.32", "82 InGaZn 82 1.3 1.04 1.03", "83 In2GaZn 83 0.7 0.89 0.75", "84 In3Zn 84 1.0 1.58 1.58", "85 InGaZn2 85 1.1 1.33 1.20", "86 InGaZn 86 1.3 1.22 0.34", "87 InGaZn 94 2.7 0.87 2.43", "88 InGaZn2 88 1.5 0.92 0.86", "89 InZn3 89 0.8 1.27 1.03", "90 In3Ga 90 0.9 0.90 0.05", "91 InGaZn2 91 0.6 2.09 1.80", "92 In3Ga 92 0.9 2.11 1.98", "93 InGa2 93 0.9 1.29 1.29", "94 In3Ga 94 0.8 0.87 0.87", "95 InGa3 95 0.7 1.63 1.24", "96 InGa2Zn 96 0.6 1.93 0.62", "97 In2Ga2 97 1.1 1.93 1.93", "98 GaZn2 98 1.0 1.35 1.35", "99 InZn3 99 1.6 1.39 1.39", "100 InGaZn 100 0.6 1.08 0.95", "101 InGaZn 101 0.6 2.52 2.52", "102 In2GaZn 102 0.7 1.42 1.42", "103 InGaZn2 153 2.6 0.62 2.33", "104 In3Ga 104 1.3 1.76 1.76", "105 Ga2Zn 105 0.6 1.80 1.51", "106 In3Zn 106 0.8 2.19 2.19", "107 GaZn2 107 0.6 0.61 0.56", "108 InGaZn 108 0.6 2.08 2.08", "109 In2Ga 109 0.7 2.49 1.73", "110 InGa3 110 0.6 2.15 2.11", "111 In2Ga 111 0.7 1.92 1.66", "112 In2Ga 153 1.9 0.62 1.49", "113 GaZn3 113 0.9 1.48 1.48", "114 In2Ga 114 0.9 1.57 0.86", "115 In2Zn2 115 1.1 1.81 1.81", "116 In2Ga 116 0.9 2.41 1.80", "117 In2Ga 90 1.9 0.85 1.63", "118 Ga2Zn 118 1.5 2.11 2.09", "119 Ga2Zn2 119 0.6 0.89 0.89", "120 InGaZn 120 1.3 0.93 0.93", "121 In2Zn 121 1.0 2.00 1.81", "122 In3Ga 122 0.8 1.25 1.08", "123 In2Zn2 123 1.0 1.17 0.87", "124 In2Ga2 124 1.2 1.87 1.87", "125 Ga2Zn2 125 1.0 1.45 1.45", "126 In2Ga 126 1.3 0.25 0.04", "127 In2GaZn 127 0.7 1.44 1.44", "128 InGaZn 128 1.2 1.46 1.15", "129 In2Zn 129 1.1 1.75 1.75", "130 InZn3 130 0.7 2.06 2.06", "131 Ga2Zn2 131 0.7 1.48 1.48", "132 In2Ga 132 1.2 1.94 1.94", "133 InGaZn2 133 0.9 0.77 0.53", "134 Ga2Zn2 134 0.7 3.14 3.14", "135 In3Ga 135 0.5 2.41 2.41", "136 InGaZn 136 0.9 1.29 1.29", "137 InGa2Zn 137 0.8 0.77 0.73", "138 In3Zn 138 0.9 1.90 1.90", "139 In2GaZn 139 1.4 0.43 0.00", "140 InGaZn 140 1.1 2.28 2.05", "141 GaZn3 141 0.8 1.12 0.95", "142 InGaZn 142 0.3 1.74 1.74", "143 In2GaZn 143 1.4 1.41 1.41", "144 In2Ga2 90 1.9 0.23 0.53", "145 In2Zn 145 1.1 1.18 0.66", "146 In2Ga2 139 2.7 0.53 1.83", "147 In3Ga 147 0.8 2.25 1.65", "148 In2Ga 90 1.5 2.16 2.29", "149 InGaZn2 149 0.6 1.96 1.78", "150 InGa2 150 1.2 1.34 1.34", "151 Ga2Zn 151 1.1 1.54 1.54", "152 InGaZn 152 0.6 1.68 1.68", "153 In3Zn 153 1.0 0.62 0.62", "154 In2Ga 154 1.0 1.89 1.84", "155 InGa2 155 1.0 1.52 1.52", "156 InGa2Zn 156 0.8 1.59 1.59", "157 Ga3 128 1.7 1.15 1.45", "158 In2GaZn 158 1.2 1.82 1.82", "159 Ga2Zn 111 2.2 1.92 none", "160 In2Zn2 160 0.8 1.93 1.93", "161 In2Ga 111 2.9 1.92 none", "162 Ga2Zn 141 1.9 1.21 none", "163 In3Zn 163 0.5 2.10 2.10", "164 InZn3 164 0.7 1.46 1.42", "165 InGaZn 165 1.4 1.42 0.62", "166 In2Zn2 166 0.8 0.61 0.61", "167 InGaZn2 167 0.5 2.60 2.60"], "after_a_plain_relaxation": {"mean_eV": 1.5, "standard_deviation_eV": 0.59, "mean_by_metals_eV": {"In2Ga2": "1.14 at 4 sites", "InZn3": "1.23 at 7 sites", "In2GaZn": "1.23 at 6 sites", "GaZn3": "1.31 at 4 sites", "In2Zn2": "1.38 at 4 sites", "GaZn2": "1.39 at 3 sites", "InGa2Zn": "1.43 at 3 sites", "InGaZn2": "1.47 at 7 sites", "InGaZn": "1.55 at 14 sites", "Ga2Zn": "1.60 at 6 sites", "InGa2": "1.62 at 4 sites", "In2Ga": "1.64 at 11 sites", "In2Zn": "1.64 at 3 sites", "In3Ga": "1.65 at 7 sites", "In3Zn": "1.68 at 5 sites", "Ga2Zn2": "1.74 at 4 sites"}}}, "cell's_gap_eV": {"r²SCAN": 1.36, "HSE06": 2.48, "DD-PBE0": 3.43, "HISS": 3.39, "HSE06, relaxed": 2.52}, "lowest_at_charge_+2": [{"site": "O 139 (In2GaZn)", "its_metals_in_the_perfect_film_(and_how_many_O_each_has)": "Ga at 1.90 Å (5 O), Zn at 2.06 Å (5 O), In at 2.21 Å (5 O), In at 2.24 Å (6 O)", "film's_change": {"furthest_move": "O by 1.31 Å", "move_over_0.5_Å": "15 O, 6 Ga, 2 In and 1 Zn", "bonds_broken": "3 In–O, 5 Ga–O and 4 Zn–O", "bonds_made": "6 In–O and 10 Ga–O"}, "atoms_within_3.5_Å_xyz": "Ga -1.68 -0.14 0.34; O -0.32 -1.03 1.37; O 1.60 -0.16 -0.93; O -1.03 -1.35 -1.23; O -1.27 1.48 1.22; In 0.81 -2.09 -0.55; Zn 0.70 1.27 -1.84; In 0.52 0.63 2.34; O -2.58 0.69 -1.24; O -0.52 2.81 -1.22; Ga 3.14 0.07 0.04; O 2.63 0.70 1.71; Ga -2.00 -0.53 -2.71; Zn -0.26 3.36 0.80; O -3.18 -1.24 0.73; O -0.55 0.79 -3.36; O 1.54 -2.90 1.20", "formation_energy_eV": {"r²SCAN": 2.11, "HSE06": 2.36, "DD-PBE0": 3.22, "HISS": 3.47, "HSE06, relaxed": 2.44}, "notes": ["Here or in a minimum beside it the film itself has relaxed for good, for which 0.60 eV, from the search, was added to every method's energy."]}, {"site": "O 126 (In2Ga)", "its_metals_in_the_perfect_film_(and_how_many_O_each_has)": "Ga at 1.85 Å (4 O), In at 2.06 Å (5 O), In at 2.13 Å (6 O)", "film's_change": {"furthest_move": "O by 1.10 Å", "move_over_0.5_Å": "4 O, 1 Zn and 2 Ga", "bonds_broken": "1 In–O, 1 Ga–O and 3 Zn–O", "bonds_made": "2 In–O, 2 Ga–O and 2 Zn–O"}, "atoms_within_3.5_Å_xyz": "In -1.12 0.17 -1.69; O -0.91 1.14 1.46; In 1.04 1.68 1.20; O -0.63 -1.93 -1.61; Ga 0.98 -2.31 -0.78; O 0.67 1.27 -2.23; O 2.24 -0.95 -1.10; O 1.04 -2.29 1.05; O -2.79 0.03 -0.47; O 2.63 1.76 -0.26; Ga 2.45 0.80 -1.88; Zn -0.72 -2.66 1.75; O 2.57 0.32 2.01; O -1.74 2.39 -1.52; Ga -2.18 0.39 2.52; O -2.08 -1.49 2.39", "formation_energy_eV": {"r²SCAN": 2.15, "HSE06": 2.43, "DD-PBE0": 3.28, "HISS": 3.56, "HSE06, relaxed": 2.52}}, {"site": "O 90 (In3Ga)", "its_metals_in_the_perfect_film_(and_how_many_O_each_has)": "Ga at 2.01 Å (5 O), In at 2.10 Å (5 O), In at 2.22 Å (6 O), In at 2.44 Å (6 O)", "film's_change": {"furthest_move": "O by 1.79 Å", "move_over_0.5_Å": "7 O, 2 Ga and 1 In", "bonds_broken": "1 In–O, 2 Ga–O and 3 Zn–O", "bonds_made": "3 In–O and 2 Ga–O"}, "atoms_within_3.5_Å_xyz": "O -0.59 1.08 1.35; O 0.93 0.10 -1.62; O 1.58 -0.90 1.03; In 1.82 1.02 0.07; Ga -0.71 0.82 -1.94; In -1.80 -0.54 1.66; In 0.89 -2.45 -0.09; O -1.93 -0.58 -1.84; O -1.00 -2.34 0.98; O -0.63 2.47 -1.22; Ga 0.51 1.76 2.70; O 2.23 1.38 2.18; In -1.21 3.14 0.63", "formation_energy_eV": {"r²SCAN": 2.15, "HSE06": 2.33, "DD-PBE0": 3.16, "HISS": 3.34, "HSE06, relaxed": 2.42}}], "lowest_at_charge_0,_from_216_starts": [{"site": "O 83 (In2GaZn)", "trapped_electrons": {"of_the_highest_filled_level": "In with 4 O has 24% (and gains 0.76 e), Zn with 3 O has 19% (and gains 0.35 e)", "closest_of_those_metals": "In–Zn at 2.67 Å, against 3.42 in the perfect film"}, "film's_change": {"furthest_move": "In by 0.50 Å", "bonds_made": "1 In–O and 1 Ga–O"}, "atoms_within_3.5_Å_xyz": "Zn -0.64 1.17 -0.91; In 0.13 0.88 1.62; Ga 0.21 -2.17 0.46; O 1.07 -1.92 -1.20; O 0.96 -1.35 1.93; O -1.44 -0.23 -2.17; O 2.55 0.67 0.37; O 0.96 1.46 -2.02; O -1.59 -2.18 0.56; In 2.24 -0.12 -1.71; Zn -2.56 -1.64 -1.10; O -1.43 -0.23 2.93; O -2.17 2.45 -0.79; Zn -0.07 -1.68 -2.97", "formation_energy_eV": {"r²SCAN": 2.82, "HSE06": 2.71, "DD-PBE0": 2.81, "HISS": 3.32, "HSE06, relaxed": 2.71}}, {"site": "O 111 (In2Ga)", "trapped_electrons": {"of_the_highest_filled_level": "In with 4 O has 20% (and gains 0.59 e), In with 3 O has 19% (and gains 0.53 e)", "closest_of_those_metals": "In–In at 2.92 Å, against 3.64 in the perfect film"}, "film's_change": {"furthest_move": "Ga by 0.75 Å", "move_over_0.5_Å": "1 Ga", "bonds_broken": "1 In–O", "bonds_made": "1 Ga–O"}, "atoms_within_3.5_Å_xyz": "In 1.27 -0.25 1.00; In -0.86 -1.42 -0.63; O -2.25 1.04 0.45; Ga -1.22 2.34 -0.42; O -0.23 0.95 2.53; O 1.62 -0.36 -2.27; Ga -1.88 0.23 2.08; O -0.62 1.95 -2.06; O 0.28 2.97 0.52; O -1.69 -1.60 2.06; O 2.18 1.55 1.60; O -1.17 -1.12 -2.73; O 2.45 -2.03 0.84; O 0.10 -3.29 -0.49", "formation_energy_eV": {"r²SCAN": 2.85, "HSE06": 2.67, "DD-PBE0": 2.73, "HISS": 3.17, "HSE06, relaxed": 2.67}}], "level_(+2/0)_from_the_conduction_edge_eV": {"r²SCAN": 0.35, "HSE06": 0.17, "DD-PBE0": -0.22, "HISS": -0.08, "HSE06, relaxed": 0.13}, "methods_agree_on_its_sign": false, "notes": ["The defect was undone at 26 minima of charge +2, and gains of up to 0.60 eV were added back at 6 of all 510."], "run_times": ["rough r²SCAN relaxations of a search, in our DFT code, 95 runs (167 to 168 atoms): 52 to 829 s each on 4 vCPUs (AMD EPYC, Intel Xeon).", "relaxations with a learned potential, and not DFT, 2 runs (167 atoms): 82 to 103 s each on one shared H100.", "anneals by molecular dynamics, and relaxations with a learned potential, and not DFT, 2 runs (167 atoms): 354 to 360 s each on one shared H100.", "r²SCAN single points at the search's sites, with the search for lower states, in our DFT code, 6 runs (167 atoms): 78 to 111 s each on one H200.", "rough r²SCAN relaxations of a search, in our DFT code, 5 runs (167 atoms): 26 to 38 s each on one H100.", "rough r²SCAN relaxations of a search, in our DFT code, 22 runs (167 atoms): 25 to 57 s each on one H200.", "r²SCAN relaxation and single point, in our DFT code, 2 runs (167 atoms): 13 to 14 s each on one H100.", "single points in HSE06, DD-PBE0, HISS, with the search for lower states, in our DFT code, 17 runs (167 to 168 atoms): 38 to 78 s each on one H200.", "HSE06 relaxation and single point, in our DFT code (167 atoms): 37 s on one H100.", "single points in HSE06, DD-PBE0, HISS, with the search for lower states, in our DFT code, 3 runs (167 atoms): 40 to 48 s each on one H100.", "HSE06 relaxation and single point, in our DFT code, 8 runs (167 to 168 atoms): 19 to 30 s each on one H200.", "r²SCAN relaxation and single point, in our DFT code, 7 runs (167 to 168 atoms): 12 to 18 s each on one H200.", "single points in r²SCAN, HSE06, DD-PBE0, HISS, with the search for lower states, in our DFT code (168 atoms): 130 s on one H100.", "single points in HSE06, with the search for lower states, in our DFT code (168 atoms): 35 s on one H200.", "the whole cell's rough r²SCAN force constants, by finite differences, in our DFT code, 15 runs (167 atoms): 122 to 166 s each on one H200.", "the whole cell's rough r²SCAN force constants, by finite differences, in our DFT code (167 atoms): 152 s on one H100.", "r²SCAN saddle search and single point, in our DFT code, 10 runs (167 atoms): 13 to 21 s each on one H200.", "HSE06 saddle search and single point, in our DFT code, 10 runs (167 atoms): 25 to 32 s each on one H200.", "r²SCAN saddle search and single point, in our DFT code (167 atoms): 16 s on one H100.", "the molecule O₂ in each method, in our DFT code (2 atoms): 231 s on 8 vCPUs (AMD EPYC)."]}